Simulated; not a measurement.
{"formula": "SrAg4As2", "space_group": "R-3m", "property": "electric field gradients and quadrupole couplings", "method": {"name": "r²SCAN", "program": "dft", "known_error": "In our tests on 74 crystals, 83 quadrupole couplings of various elements lay typically 10% from the measured ones, and within 25% four times in five, though small ones can be far off."}, "notes": ["The gradients are for atoms at rest. Vzz is the tensor's principal value of largest size. A coupling is the size of eQVzz/h, for the isotope's tabulated quadrupole moment Q (Stone, IAEA, INDC(NDS)-0833, 2021). A site's number counts its element's sites in the structure's order."], "caution": "Some of these results are doubtful; see the notes after them.", "values": {"sites": {"Sr": {"Vzz_1e21_V_per_m2": -0.89, "asymmetry": 0.0, "isotope": "87Sr", "quadrupole_coupling_size_MHz": 6.54, "highest_NQR_line_MHz": 1.09}, "Ag1": {"Vzz_1e21_V_per_m2": -2.28, "asymmetry": 0.0}, "Ag2": {"Vzz_1e21_V_per_m2": 12.3, "asymmetry": 0.0}, "As": {"Vzz_1e21_V_per_m2": 2.1, "asymmetry": 0.0, "Vzz_axis": "along c (towards a neighbouring Ag)", "isotope": "75As", "quadrupole_coupling_size_MHz": 15.8, "highest_NQR_line_MHz": 7.88}}}, "structure": {"cell": {"a": 4.576, "c": 24.315}, "sites": [["Sr", "3a", 0, 0, 0], ["Ag", "6c", 0, 0, 0.1457], ["Ag", "6c", 0, 0, 0.4309], ["As", "6c", 0, 0, 0.2562]], "relaxed_in": "r²SCAN", "starting_structure": "a guess, made by putting other elements into another crystal's structure, and relaxing or resizing it with learned potentials"}, "ground_state": {"method": "r²SCAN", "program": "dft", "energy_above_hull_meV_per_atom": 24, "magnetic_order": "none"}, "notes_on_the_results": {"notes": ["By Löwdin's projections, As's p orbital along the axis of Vzz holds 1.37 electrons, and the two across it 1.39 each on average. These counts move charge from anions to cations, so they compare only between sites with like neighbours, and to about 0.03 electron. In our tests an imbalance of under 0.2 electron followed the gradient poorly.", "At Sr, Ag1 and Ag2, a coarser mesh of k-points may change the gradient by up to a quarter, or by 0.04 × 10²¹ V/m² where it is small.", "The remaining notes are on the crystal's structure and ground state.", "Another structure of this formula, one from Alexandria in space group P4_2/mnm, lies 17 meV per atom below the crystal."]}, "run_times": {"this_property": ["r²SCAN single point with electric field gradients (7 atoms, 2,916 k-points): 13 s on 16 vCPUs (AMD EPYC).", "r²SCAN single point with electric field gradients (7 atoms, 1,372 k-points): 30 s on 4 vCPUs (Intel Xeon).", "r²SCAN single point (7 atoms, 722 k-points): 25 s on 4 vCPUs (Intel Xeon).", "Together these used 7.1 vCPU-minutes."]}}